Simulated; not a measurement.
{"formula": "SrNi4O8", "space_group": "R-3m", "property": "dielectric response", "method": {"name": "PBEsol+U (U = 6.2 eV on Ni) perturbation theory, at 0 K, in its magnetic order and averaged over that order's domains", "program": "dft", "known_error": "In our tests of PBEsol on magnetic insulators, nearly all with a U, the electronic permittivity was typically 17% above the measured one (17 crystals, whose mean errors ran from 5 to 40%), and the static one typically 15% off, mostly too high, and at worst by about 43% (19, many measured at room temperature)."}, "notes": ["The indices and the reflectance, at normal incidence, hold well below the gap and above the vibrations, and the polarisability is by Clausius and Mossotti's relation. A single permittivity is a mean over directions, and the single index and the reflectance follow from the mean electronic permittivity. The principal indices are listed lowest first, and the birefringence is their spread.", "Tensors have x along a and y in the plane of a and b, and a Born tensor is that of the atom at its site's listed position, with a row for each direction of the field. An element's sites are numbered in the structure's order.", "The listed frequencies are harmonic, at Γ and transverse, with each degenerate set given once. Stability away from Γ wasn't calculated.", "The remaining notes are on the crystal's structure and ground state.", "In our tests on oxides of divalent Mn or Ni, the gap in r²SCAN with a U was mostly too narrow, by up to 1.8 eV.", "r²SCAN+U can choose the wrong magnetic order, or give one to a crystal that really has none."], "caution": "Some of these results are doubtful; see the notes after them.", "values": {"static_permittivity": 10.5, "electronic_permittivity": 6.52, "ionic_permittivity": 3.95, "refractive_index": 2.55, "principal_refractive_indices": [1.771, 2.865, 2.865], "birefringence": 1.094, "reflectance_below_the_gap": 0.191, "electronic_polarisability_Å3_per_formula_unit": 25.6, "static_permittivity_tensor": [[12.8, 0, 0], [0, 12.8, 0], [0, 0, 5.72]], "electronic_permittivity_tensor": [[8.21, 0, 0], [0, 8.21, 0], [0, 0, 3.14]], "born_charges_e": [{"site": "Sr", "mean": 2.62, "tensor": [[1.66, 0, 0], [0, 1.66, 0], [0, 0, 4.53]]}, {"site": "Ni1", "mean": 1.98, "tensor": [[2.71, 0, 0], [0, 2.71, 0], [0, 0, 0.52]]}, {"site": "Ni2", "mean": 2.52, "tensor": [[2.17, 0, 0], [0, 4.97, -0.81], [0, -0.26, 0.43]]}, {"site": "O1", "mean": -1.54, "tensor": [[-2.17, 0, 0], [0, -2.17, 0], [0, 0, -0.27]]}, {"site": "O2", "mean": -1.52, "tensor": [[-1.33, -0.79, 0.02], [-0.79, -2.25, -0.01], [-0.07, 0.04, -0.97]]}], "infrared_active_frequencies_cm-1": [95, 182, 193, 245, 264, 378, 421, 525, 535, 541, 546, 575, 606, 643], "permittivity_that_each_adds": [0.92, 0.38, 0.37, 0.06, 0.06, 0.13, 0.02, 0.22, 0.66, 0.88, 0.03, 0.02, 0.16, 0.04], "other_optical_frequencies_cm-1": [251, 421, 432, 451, 475, 493, 535, 553, 565, 587], "highest_polar_longitudinal_frequency_cm-1": 658}, "structure": {"cell": {"a": 5.667, "c": 17.921}, "sites": [["Sr", "3a", 0, 0, 0], ["Ni", "3b", 0, 0, 0.5], ["Ni", "9d", 0.5, 0, 0.5], ["O", "6c", 0, 0, 0.2199], ["O", "18h", 0.1562, 0.8438, 0.1114]], "relaxed_in": "r²SCAN+U (U = 2.4 eV on Ni)", "starting_structure": "a calculated one from the Materials Project"}, "ground_state": {"method": "r²SCAN+U", "program": "dft", "energy_above_hull_meV_per_atom": 37, "magnetic_order": "antiferromagnetic"}, "notes_on_the_results": {"notes": ["Perturbation theory here doesn't take r²SCAN+U with spin, so the crystal was relaxed again in PBEsol+U, with a U of 6.2 eV on Ni. These results are for that crystal, and the structure that is given is the one from which it began. The new cell is 0.4% smaller, and its gap on the k-mesh is 0.54 eV.", "Of the 3.95 that the ions add to the mean permittivity, 0.92 comes from the vibration at 95 cm⁻¹ (kinetic energy 78% Sr and 15% Ni), 0.88 from that at 541 cm⁻¹ (71% O and 29% Ni) and 0.66 from that at 535 cm⁻¹ (83% O and 17% Ni). The polar vibrations' mean frequency, weighted by what each adds and taken over inverse squares, is 172 cm⁻¹.", "The lowest optical vibration's kinetic energy is 78% Sr and 15% Ni, and the highest one's 63% O and 37% Ni.", "With so narrow a gap the electronic permittivity can be far off.", "The structure's symmetry forbids piezoelectricity.", "The remaining notes are on the crystal's structure and ground state.", "Learned potentials relaxed some other structures of this formula and put them higher, and DFT didn't calculate them, so one may still be lower."]}, "run_times": {"this_property": ["PBEsol+U single point (26 atoms, 30 k-points, spin-polarised): 26 s on 4 vCPUs (AMD EPYC).", "PBEsol+U single point, 2 runs (26 atoms, spin-polarised): 50 s (192 k-points) and 68 s (120 k-points) on 16 vCPUs (AMD EPYC).", "PBEsol+U relaxation (26 atoms, 64 k-points, spin-polarised, 5 steps): 67 s on 16 vCPUs (AMD EPYC).", "PBEsol+U single point with band energies, 2 runs (26 atoms, 120 k-points, spin-polarised): 23 s (bands at 12 k-points) and 46 s (bands at 112 k-points) on 16 vCPUs (AMD EPYC).", "PBEsol+U DFPT Γ-point phonons, permittivity and Born charges with their ground state (26 atoms, 120 k-points, 240-point k-mesh for the field's response in a reduced basis, spin-polarised): 83 min on 32 vCPUs (AMD EPYC).", "Together these used 45 vCPU-hours."]}}